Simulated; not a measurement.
{"formula": "GaSe2", "space_group": "P-1", "property": "Bader charges", "method": {"name": "r²SCAN+rVV10, with Bader's analysis of the density", "program": "our DFT code", "known_error": "In our tests on over 100 crystals, our DFT code's and VASP's mean charges of an element differed by 0.01 e in the median, and by about 0.3 e at most, in perchlorates, where our DFT code's match a calculation with all the electrons."}, "notes": ["Sites are numbered by element in the order of the structure's list, and are given only where an element's atoms differ by 0.05 e or more.", "A Bader charge is not an oxidation state: in a salt it's usually smaller, and in an alloy it also counts how the atoms share the space.", "Our own script averages the atoms' charges, and gives any maximum of the density on a bond between two like atoms of a non-metal or metalloid to those atoms."], "caution": "The crystal's structure or ground state is in some doubt; see the notes after the results.", "structure": {"cell": {"a": 3.874, "b": 5.963, "c": 7.444, "alpha": 112.6, "beta": 100.64, "gamma": 91.3}, "sites": [["Ga", "2i", 0.1842, 0.3622, 0.3104], ["Se", "2i", 0.0975, 0.3033, 0.9743], ["Se", "2i", 0.2774, 0.7881, 0.5628]], "relaxed_in": "r²SCAN+rVV10", "starting_structure": "a calculated one from the Alexandria database"}, "values": {"mean_charges_e": {"Ga": 1.06, "Se": -0.53}, "charges_of_unlike_sites_e": {"Se1": -0.35, "Se2": -0.71}, "mean_basin_volumes_Å3": {"Ga": 14.5, "Se": 31.6}}, "ground_state": {"method": "r²SCAN+rVV10", "program": "our DFT code", "energy_above_hull_meV_per_atom": 98, "magnetic_order": "none"}, "notes_on_the_results": {"notes": ["The remaining notes are on the crystal's structure and ground state.", "At its size, the gap in r²SCAN+rVV10 is typically 20 to 40% too narrow, by our tests, and can be under half the real one."]}, "run_times": {"this_property": ["Our DFT code, r²SCAN+rVV10 single point with Bader charges (6 atoms, 288 k-points): 11 s on 16 vCPUs (AMD EPYC)."]}}